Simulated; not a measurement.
{"formula": "LaY3Ga4", "space_group": "P4/mmm", "property": "orbital make-up of the electronic states", "method": {"name": "r²SCAN, with Löwdin's projections of the states", "program": "our DFT code", "known_error": "In our tests on 61 crystals, our DFT code and VASP agreed within 0.05 eV on a centre and 1 point on a share nine times in ten, but another choice of orbitals often changes a share by 10 to 60% of itself, and typically moves a centre by 0.1 eV, or by 0.3 for an early metal's d and 0.7 for a metal's p."}, "notes": ["Our DFT code projects the states on free atoms' orbitals, made orthogonal by Löwdin's method, and our own script averages over energy, so counts and shares are approximate.", "A shell's centre is the mean energy of the middle 80% of its filled states, over all its element's atoms, and its marks are the means around their 10% and 90% points. Its count includes its share of the bonds, so a formally empty shell has one too.", "Energies are from the Fermi level, and states are counted down to −12 eV, or −17 for La 5d, Y 4d, Ga 4s and Ga 4p. A shell may have gaps between its marks, so its centre is a mean and needn't be a level. Weight in a distant band can pull a mark far out, and the centre too.", "Densities of states are of both spins, and are converged to about 5%, except beside narrow peaks and in dips. Those at the Fermi level are averaged over about 0.1 eV, so beside a steep edge they take in its tail.", "The rest of the states lies in shells that aren't named, such as most elements' outer s, or in no orbital, as between the atoms. Most metals' empty p shells aren't projected on, so their neighbours' counts and shares take in part of that weight.", "The d shells of La and Y are wide enough to take in part of the neighbours' states, so their weight in the filled states and at the Fermi level can be too high.", "The f shell of La is empty in the free atom, so its count is mixed in from other states, and its weight in the filled states and at the Fermi level depends much on the projection."], "values": {"filled_shells": {"La 5d": {"electrons_per_atom": 2.4, "centre_eV": -2.21, "lower_mark_eV": -6.2, "upper_mark_eV": -0.4}, "La 4f": {"electrons_per_atom": 0.2, "centre_eV": -1.2, "lower_mark_eV": -3.7, "upper_mark_eV": -0.2}, "Y 4d": {"electrons_per_atom": 2.0, "centre_eV": -2.18, "lower_mark_eV": -6.2, "upper_mark_eV": -0.3}, "Ga 4s": {"electrons_per_atom": 1.2, "centre_eV": -6.3, "lower_mark_eV": -7.5, "upper_mark_eV": -3.7}, "Ga 4p": {"electrons_per_atom": 2.1, "centre_eV": -1.94, "lower_mark_eV": -4.7, "upper_mark_eV": -0.6}}, "states_at_the_fermi_level_per_eV_per_atom": 0.45, "mean_states_per_eV_per_atom_in_ranges_from_the_fermi_level": {"−1.5 to 0 eV": 0.59, "−0.3 to 0 eV": 0.45, "0 to 0.3 eV": 0.41, "0 to 1.5 eV": 0.93}, "shares_at_the_fermi_level_percent": {"Y 4d": 40, "Ga 4p": 30, "La 5d": 14, "Ga 4s": 7, "La 4f": 3, "the rest": 5}, "states_at_the_fermi_level_per_eV_per_atom_of_its_element": {"La 5d": 0.52, "La 4f": 0.12, "Y 4d": 0.48, "Ga 4s": 0.063, "Ga 4p": 0.27}}, "structure": {"cell": {"a": 5.126, "c": 7.228}, "sites": [["La", "1a", 0, 0, 0], ["Y", "1b", 0, 0, 0.5], ["Y", "1c", 0.5, 0.5, 0], ["Y", "1d", 0.5, 0.5, 0.5], ["Ga", "4i", 0, 0.5, 0.2625]], "relaxed_in": "r²SCAN", "starting_structure": "a calculated one from the Alexandria database"}, "ground_state": {"method": "r²SCAN", "program": "our DFT code", "energy_above_hull_meV_per_atom": 115, "magnetic_order": "none"}, "notes_on_the_results": {"notes": ["Within 1.5 eV of the Fermi level the density of states, per eV and atom and averaged over about 0.1 eV, is highest (1.77) at +1.00 eV. It stays above half of that from +0.68 to +1.38 eV. Within 1.5 eV of the Fermi level it is lowest (0.34) at +0.30 eV."]}, "run_times": {"this_property": ["Our DFT code, r²SCAN single point with density of states (8 atoms, 245 k-points, 1,521-point k-mesh for the density of states): 12 s on 16 vCPUs (AMD EPYC)."]}}